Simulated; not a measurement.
{"formula": "Mg5ZrPd4", "space_group": "P4/mmm", "property": "magnetic moments under pressure", "method": {"name": "r²SCAN, from cells of slightly less and more volume with the shape and atoms relaxed, at 0 K", "program": "dft", "known_error": "In our tests of r²SCAN on three strongly magnetic metals, the net moment's fall with pressure was within 12% of the measured one in two of them, but three times too small in YFe₂, and in 29 crystals whose d ln m/d ln V was 1 or more, another meta-GGA found no magnetic order in half, and typically differed by a factor of two in the rest."}, "caution": "The crystal's structure or ground state is in some doubt; see the notes after the results.", "values": {"log_moment_slope_with_log_volume": 1.95, "hydrostatic_bulk_modulus_GPa": 90.5}, "structure": {"cell": {"a": 3.11, "c": 17.632}, "sites": [["Mg", "1a", 0, 0, 0], ["Mg", "2g", 0, 0, 0.1847], ["Mg", "2g", 0, 0, 0.3677], ["Zr", "1d", 0.5, 0.5, 0.5], ["Pd", "2h", 0.5, 0.5, 0.0925], ["Pd", "2h", 0.5, 0.5, 0.2763]], "relaxed_in": "r²SCAN", "starting_structure": "a calculated one from the Alexandria database"}, "ground_state": {"method": "r²SCAN", "program": "dft", "energy_above_hull_meV_per_atom": 46, "magnetic_order": "antiferromagnetic"}, "notes_on_the_results": {"notes": ["With 2% less and more volume (steps of 0.02 in ln V), and the shape and atoms relaxed, in the same magnetic order, the pressure changes by +1.89 and −1.73 GPa, which is a bulk modulus of 90.5 GPa. Each 1% of volume changes a by 0.34% and c by 0.31%.", "The integral of the spin density's size, which is 0.08 μB per atom, changes by −3.91% when squeezed and by +3.91% when stretched, so d ln m/d ln V is 1.95.", "The remaining notes are on the crystal's structure and ground state.", "DFT often gives a metal weak moments that the real one lacks, so this one's may not be real.", "In its magnetic order, a distortion strains the crystal by up to 0.6% and shifts atoms by up to 0.03 Å, which is averaged out in the structure that is given."]}, "run_times": {"this_property": ["r²SCAN relaxation in a fixed cell, 8 runs (40 atoms, 132 k-points, spin-polarised): from 66 s (1 step) to 4.0 min (3 steps) on 16 vCPUs, summing to 19 min."]}}